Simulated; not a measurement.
{"formula": "Sr6Co3FeO12", "space_group": "C2", "property": "band gap and magnetic moments under pressure", "method": {"name": "r²SCAN+U (U = 2.3 eV on Co and 2.5 eV on Fe), from cells of slightly less and more volume with the shape and atoms relaxed, at 0 K", "program": "dft", "known_error": "In our tests of r²SCAN on nine mostly stiff crystals without moments, the gap's dE/d ln V was on average 1.0 eV from the measured one and its dE/dP 7 meV per GPa, though a soft crystal's error per GPa can be many times that, and those tests say nothing of a magnet's slopes."}, "notes": ["The remaining notes are on the crystal's structure and ground state.", "In our tests on oxides, the gap in r²SCAN with a U missed measured ones by 0.5 eV on average, and was about as often too wide as too narrow.", "r²SCAN+U can choose the wrong magnetic order, or give one to a crystal that really has none.", "With a U, an order of the d orbitals can distort a crystal far more than it really does."], "caution": "Some of these results are doubtful; see the notes after them.", "structure": {"cell": {"a": 9.361, "b": 9.589, "c": 6.425, "beta": 95.77}, "sites": [["Sr", "2a", 0, 0, 0], ["Sr", "2b", 0, 0.2367, 0.5], ["Sr", "4c", 0.1841, 0.5537, 0.6312], ["Sr", "4c", 0.1844, 0.682, 0.1302], ["Co", "2a", 0, 0.3767, 0], ["Co", "4c", 0.2494, 0.866, 0.7507], ["Fe", "2b", 0, 0.8656, 0.5], ["O", "4c", 0.0442, 0.7689, 0.7689], ["O", "4c", 0.0447, 0.4646, 0.2655], ["O", "4c", 0.127, 0.0235, 0.649], ["O", "4c", 0.1271, 0.2104, 0.1557], ["O", "4c", 0.2279, 0.8056, 0.4712], ["O", "4c", 0.2303, 0.4284, 0.9722]], "relaxed_in": "r²SCAN+U (U = 2.3 eV on Co and 2.5 eV on Fe)", "starting_structure": "a guess, made by putting other elements into another crystal's structure, and relaxing or resizing it with learned potentials"}, "values": {"gap_slope_with_pressure_meV_per_GPa": -15.0, "gap_slope_with_log_volume_eV": 1.75, "least_direct_gap_slope_with_log_volume_eV": 0.57, "log_moment_slope_with_log_volume": 0.1, "hydrostatic_bulk_modulus_GPa": 117}, "ground_state": {"method": "r²SCAN+U", "program": "dft", "energy_above_hull_meV_per_atom": 52, "band_gap_eV": 1.16, "magnetic_order": "ferromagnetic", "kind_of_order_is_decided_in_this_method": false}, "notes_on_the_results": {"notes": ["With 2% less and more volume (steps of 0.02 in ln V), and the shape and atoms relaxed, in the same magnetic order, the pressure changes by +2.46 and −2.22 GPa, which is a bulk modulus of 117 GPa. Each 1% of volume changes a by 0.36%, b by 0.34% and c by 0.30%, and the angles too.", "The r²SCAN+U gap changes by −35 meV when squeezed and by +35 meV when stretched, so dE/d ln V is 1.75 eV and dE/dP is −15.0 meV per GPa.", "The least direct gap changes by −11 meV when squeezed and by +12 meV when stretched, so its dE/d ln V is 0.57 eV and its dE/dP is −4.9 meV per GPa.", "The integral of the spin density's size, which is 0.61 μB per atom, changes by −0.20% when squeezed and by +0.20% when stretched, so d ln m/d ln V is 0.10. The net moment doesn't change.", "In this method a strain lowers the structure's energy, so it is mechanically unstable, and these results are for it with its symmetry kept.", "A slope of under 1 eV in the volume is within the method's error, so even its sign is unsure.", "The remaining notes are on the crystal's structure and ground state.", "The crystal's relaxation began in space group R32 with 22 atoms in the primitive cell, and didn't keep that symmetry.", "The crystal lies 52 meV per atom above another structure of this formula, one built by analogy with a form of Ca₆Co₃FeO₁₂, in space group R32.", "The magnetic order is undecided, since the lowest states are too close to rank with confidence.", "The gap depends on the order: in r²SCAN+U and on the same k-points, another state, with opposed spins and no net moment, has a gap that is 0.10 eV wider."]}, "run_times": {"this_property": ["r²SCAN+U relaxation in a fixed cell, 7 runs (22 atoms, 144 k-points, spin-polarised): from 66 s (1 step) to 2.8 min (6 steps) on 16 vCPUs (AMD EPYC), summing to 14 min.", "r²SCAN+U single point with band energies, 3 runs (22 atoms, 144 k-points, spin-polarised): from 59 s (bands at 48 k-points) to 72 s (bands at 58 k-points) on 16 vCPUs (AMD EPYC), summing to 3.3 min.", "Together these used 4.7 vCPU-hours."]}}